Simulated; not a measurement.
{"formula": "Sc4AgAl", "space_group": "C2/m", "property": "Bader charges", "method": {"name": "r²SCAN, with Bader's analysis of the density", "program": "our DFT code", "known_error": "In our tests on over 100 crystals, our DFT code's and VASP's mean charges of an element differed by 0.01 e in the median, and by about 0.3 e at most, in perchlorates, where our DFT code's match a calculation with all the electrons."}, "notes": ["A Bader charge is not an oxidation state: in a salt it's usually smaller, and in an alloy it also counts how the atoms share the space.", "Our own script averages the atoms' charges, and gives any maximum of the density on a bond between two like atoms of a non-metal or metalloid to those atoms.", "Electrons between the atoms, as in an electride, count as an atom's unless the density has a maximum there.", "The remaining notes are on the crystal's structure and ground state.", "r²SCAN can give a metal moments that are too large, or that the real one lacks, and can choose the wrong order."], "caution": "Some of these results are doubtful; see the notes after them.", "values": {"mean_charges_e": {"Sc": null, "Ag": -1.78, "Al": -1.72}, "mean_basin_volumes_Å3": {"Sc": 15.9, "Ag": 30.1, "Al": 30.5}, "electrons_outside_the_atoms_per_formula_unit": null}, "structure": {"cell": {"a": 11.771, "b": 3.37, "c": 6.797, "beta": 106.74}, "sites": [["Sc", "4i", 0.3453, 0, 0.6725], ["Sc", "4i", 0.3467, 0, 0.1738], ["Ag", "2a", 0, 0, 0], ["Al", "2c", 0, 0, 0.5]], "relaxed_in": "r²SCAN", "starting_structure": "a calculated one from the Alexandria database"}, "ground_state": {"method": "r²SCAN", "program": "our DFT code", "energy_above_hull_meV_per_atom": 52, "magnetic_order": "ferromagnetic", "kind_of_order_is_decided_in_this_method": false}, "notes_on_the_results": {"notes": ["The density has maxima away from the nuclei, whose 0.59 electrons per formula unit belong to no atom.", "Some are so faint that a small change of the density could remove them. Sc has +1.02 e with them and about +0.88 without, so its charge is not settled.", "The basins leave out 4% of the cell, where the density is under 0.001 electrons per bohr³ or belongs to no atom.", "The remaining notes are on the crystal's structure and ground state.", "The magnetic order is undecided, since the lowest states are too close to rank with confidence."]}, "run_times": {"this_property": ["Our DFT code, r²SCAN single point with Bader charges (6 atoms, 864 k-points, spin-polarised): 53 s on 16 vCPUs (AMD EPYC)."]}}